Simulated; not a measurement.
{"formula": "RbPrHP3O10", "space_group": "P-1", "property": "orbital make-up of the electronic states", "method": {"name": "r²SCAN, with Löwdin's projections of the states", "program": "our DFT code", "known_error": "In our tests on 61 crystals, our DFT code and VASP agreed within 0.05 eV on a centre and 1 point on a share nine times in ten, but another choice of orbitals often changes a share by 10 to 60% of itself, and typically moves a centre by 0.1 eV, or by 0.3 for an early metal's d and 0.7 for a metal's p."}, "notes": ["Our DFT code projects the states on free atoms' orbitals, made orthogonal by Löwdin's method, and our own script averages over energy, so counts and shares are approximate.", "A shell's centre is the mean energy of the middle 80% of its filled states, over all its element's atoms, and its marks are the means around their 10% and 90% points. Its count includes its share of the bonds, so a formally empty shell has one too.", "What a shell has below the lowest energy that is counted, as in the 2s bands of N, O and F, is left out, so its count can be short.", "Energies are from the valence-band top, and states are counted down to −12 eV, or −17 for Rb 4p. A shell may have gaps between its marks, so its centre is a mean and needn't be a level. Weight in a distant band can pull a mark far out, and the centre too.", "The shares of the highest filled and the lowest empty state are means over any states that are degenerate with them. Those within 0.3 eV can differ, since a flatter band nearby can outweigh that state.", "The d shell of Pr is wide enough to take in part of the neighbours' states, so its weight in the filled states can be too high.", "These states are calculated without spin–orbit coupling, which would split Rb 4p.", "The remaining notes are on the crystal's structure and ground state.", "Pr is calculated as trivalent, with its 4f electrons held in the core, so their moment and levels are left out. Its PAW file is pslibrary's, regenerated with an added f projector that was set by agreement with VASP.", "Pr's filled 4f level can really lie above the anions' bands, and narrow the gap greatly.", "The gap in r²SCAN is usually too narrow, unless a real 4f level lies inside it."], "caution": "Some of these results are doubtful; see the notes after them.", "values": {"filled_shells": {"Rb 4p": {"electrons_per_atom": 6.0, "centre_eV": -8.02, "lower_mark_eV": -8.1, "upper_mark_eV": -7.8}, "Pr 5d": {"electrons_per_atom": 1.1, "centre_eV": -3.26, "lower_mark_eV": -5.8, "upper_mark_eV": -0.9}, "H 1s": {"electrons_per_atom": 0.4, "centre_eV": -7.24, "lower_mark_eV": -9.7, "upper_mark_eV": -4.2}, "P 3p": {"electrons_per_atom": 1.1, "centre_eV": -5.2, "lower_mark_eV": -9.3, "upper_mark_eV": -2.1}, "O 2p": {"electrons_per_atom": 5.0, "centre_eV": -2.61, "lower_mark_eV": -6.5, "upper_mark_eV": -0.5}}, "shares_within_0.3_eV_of_the_valence_band_top_percent": {"O 2p": 97, "Pr 5d": 1, "the rest": 2}, "shares_within_0.3_eV_of_the_conduction_band_bottom_percent": {"Pr 5d": 20, "O 2p": 3, "H 1s": 1, "P 3p": 1, "the rest": 74}, "shares_of_the_highest_filled_state_percent": {"O 2p": 98, "Pr 5d": 1, "the rest": 1}, "shares_of_the_lowest_empty_state_percent": {"Pr 5d": 5, "O 2p": 2, "H 1s": 2, "P 3p": 1, "the rest": 91}}, "structure": {"cell": {"a": 7.102, "b": 7.826, "c": 8.687, "alpha": 74.23, "beta": 74.45, "gamma": 82.9}, "sites": [["Rb", "2i", 0.2042, 0.2102, 0.0268], ["Pr", "2i", 0.2281, 0.133, 0.5097], ["H", "2i", 0.3115, 0.6979, 0.0765], ["P", "2i", 0.1478, 0.5436, 0.6388], ["P", "2i", 0.3213, 0.8051, 0.3443], ["P", "2i", 0.3312, 0.7329, 0.8135], ["O", "2i", 0.0374, 0.3441, 0.3339], ["O", "2i", 0.1319, 0.9234, 0.3716], ["O", "2i", 0.1369, 0.3465, 0.676], ["O", "2i", 0.2021, 0.8947, 0.7621], ["O", "2i", 0.27, 0.6037, 0.4515], ["O", "2i", 0.2869, 0.573, 0.7449], ["O", "2i", 0.2596, 0.6453, 1.0022], ["O", "2i", 0.4039, 0.794, 0.1699], ["O", "2i", 0.4576, 0.8662, 0.4257], ["O", "2i", 0.4523, 0.2461, 0.2403]], "relaxed_in": "r²SCAN", "starting_structure": "a calculated one from the Materials Project"}, "ground_state": {"method": "r²SCAN", "program": "our DFT code", "energy_above_hull_meV_per_atom": 0, "magnetic_order_without_4f_moments": "none"}, "notes_on_the_results": {"notes": ["The highest energy at which Rb 4p holds most of the states is −7.91 eV, and the next band begins 0.35 eV above that.", "The rest of the states lies in shells that aren't named, such as most elements' outer s, or in no orbital, as between the atoms. At the conduction-band bottom it is so large that the named shells are a poor description. Most metals' empty p shells aren't projected on, so their neighbours' counts and shares take in part of that weight.", "The remaining notes are on the crystal's structure and ground state.", "Learned potentials relaxed some other structures of this formula and put them higher, and DFT didn't calculate them, so one may still be lower."]}, "run_times": {"this_property": ["Our DFT code, r²SCAN single point with density of states (32 atoms, 48 k-points, 448-point k-mesh for the density of states): 66 s on 16 vCPUs (AMD EPYC)."]}}